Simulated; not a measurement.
{"formula": "V4GaSn", "space_group": "P4/mmm", "property": "optical response and colour of a metal", "method": {"name": "r²SCAN", "program": "dft", "known_error": "In our tests on 21 metals, its reflectance near 633 nm missed the measured one by 4 percentage points in the median, but by 19 to 28 in copper, TiN and AuAl₂, and in an earlier test by 38 in VN."}, "notes": ["The spectrum is that of independent particles, without local fields or spin–orbit coupling. The free electrons' damping isn't calculated, but taken as 0.1 eV. The transitions between bands are smeared by 0.1 eV, and their lifetimes, which would smooth peaks and dips, are left out.", "A reflectance is a flat surface's at normal incidence, and the colour is that of its mirror reflection in daylight. They and ε are means over polarisations. The film is free-standing and has that mean ε, and the sunlight is AM1.5G. The sphere is far smaller than the wavelength, and a value for a range is a mean over photon energy.", "These are the figures of the magnetic order that is given, and can change much with that order. The plasma energy and colour can be far off if the moments are false.", "The lowest plasmon is taken as the first energy at which ε₁ rises through zero with an ε₂ under 2, or under 5 if that zero is sharp. The strongest peak of energy loss can lie far higher. Over 8 eV ε₁ often grazes zero, so the plasmon can be many eV wide, and another zero could have counted. Its energy hasn't been tested against measurement.", "The remaining notes are on the crystal's structure and ground state.", "r²SCAN can give a metal moments that are too large, or that the real one lacks, and can choose the wrong order.", "r²SCAN's large moments on V made several metals' volumes over 5% too large in our tests."], "values": {"unscreened_plasma_energy_of_free_electrons_eV": 1.84, "least_unscreened_plasma_energy_over_polarisations_eV": 0.77, "polarisation_of_plasmon_and_onset": "across c", "lowest_plasmon_eV": 18.57, "interband_onset_eV": null, "reflectance_percent": {"450 nm": 56, "550 nm": 54, "633 nm": 54, "650 nm": 55}, "permittivity_at_633_nm": {"ε1": 16, "ε2": 28}, "interband_ε2": {"0.5 eV": 11, "0.75 eV": 16, "1 eV": 13, "1.25 eV": 19, "1.5 eV": 20, "2 eV": 26, "3 eV": 25, "5 eV": 9.7}, "colour_CIELAB": {"L*": 79, "a*": -1, "b*": -1, "C*": 2}, "sunlight_absorbed_by_an_opaque_piece_percent": 47, "daylight_through_a_10_nm_film_percent": 15, "width_of_hyperbolic_range_eV": 0.0, "absorption_of_a_small_sphere_in_water_um2_per_um3": {"400 to 700 nm": 7.8, "700 to 1350 nm": 2.2}, "mean_interband_ε2_from_800_to_2500_nm": 15}, "structure": {"cell": {"a": 3.249, "c": 8.65}, "sites": [["V", "2g", 0, 0, 0.3108], ["V", "2h", 0.5, 0.5, 0.1662], ["Ga", "1a", 0, 0, 0], ["Sn", "1d", 0.5, 0.5, 0.5]], "relaxed_in": "r²SCAN", "starting_structure": "a calculated one from the Open Quantum Materials Database"}, "ground_state": {"method": "r²SCAN", "program": "dft", "energy_above_hull_meV_per_atom": 34, "magnetic_order": "antiferromagnetic"}, "notes_on_the_results": {"notes": ["The free electrons' plasma energy is 1.84 eV (2.2 across c and 0.8 along c). The plasmon is given for light polarised across c, where the crystal conducts best. That polarisation's ε₁ first rises through zero at 0.36 eV, but with an ε₂ of 31 that is too damped to count as a plasmon. The lowest zero that is sharp, or has little loss, is the plasmon at 18.57 eV.", "Up to 8 eV, the mean ε₂ of the transitions between bands has a local peak of 30 at 2.4 eV. For light polarised across c, the ε₂ of the transitions between bands is already over 1 at 0.3 eV, the lowest energy that is looked at, so no onset is given. A clear window, in which it stays under 1 just above the plasmon, is looked for only where the plasmon lies under 5 eV.", "The absorption of a small sphere of it in water has no strong, clear peak between 0.5 and 5 eV, but rises to 54 μm² per μm³ by 5 eV. The sphere's plasmon needs ε₁ near −3.5 and a small ε₂.", "From 3.44 eV to 3.63 eV, ε₁ is negative for one polarisation and positive for another, and that is the widest of several such stretches. But to count as hyperbolic it has to be larger in size than ε₂ in both, and no such range is 0.05 eV wide. Within that stretch it comes nearest at 3.52 eV, where ε is 0.71 + 17i across c and −3.9 + 23i along c."]}, "run_times": {"this_property": ["r²SCAN single point with independent-particle optics (6 atoms, 968 k-points, 484-point k-mesh for the optics, 89 bands, k·p interpolation between the k-points, spin-polarised): 98 s on 4 vCPUs (AMD EPYC)."]}}